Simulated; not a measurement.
{"formula": "KNaCdO2", "space_group": "C2/c", "property": "band gap", "method": {"name": "HSE06, without phonons or spin–orbit coupling, but for the values that name the coupling", "program": "dft", "known_error": "In our tests on 31 oxides and halides of Zn, Cd, Ga, In, Ge, Sn or Sb, HSE06's gap was nearly always narrower than the measured one, by 0.55 eV on average."}, "structure": {"cell": {"a": 7.62, "b": 9.839, "c": 5.897, "beta": 129.12}, "sites": [["K", "4e", 0, 0.0997, 0.25], ["Na", "4e", 0, 0.4667, 0.25], ["Cd", "4e", 0, 0.7547, 0.25], ["O", "8f", 0.2159, 0.3762, 0.1493]], "relaxed_in": "r²SCAN", "starting_structure": "a calculated one, made by putting other elements into a structure from the Materials Project or the Crystallography Open Database and relaxing it with the learned potential PET-OMat"}, "values": {"band_gap_eV": 2.53, "gap_type": "direct", "valence_top_at": "Γ", "conduction_bottom_at": "Γ", "least_direct_gap_eV": 2.53, "band_gap_with_spin_orbit_eV": 2.53}, "ground_state": {"method": "r²SCAN", "program": "dft", "energy_above_hull_meV_per_atom": 1, "band_gap_eV": 1.63, "magnetic_order": "none"}, "notes_on_the_results": {"notes": ["Spin–orbit coupling doesn't change the gap in r²SCAN on this structure, and so is taken not to change HSE06's."]}, "run_times": {"this_property": ["HSE06 single point with band energies (10 atoms, 60 k-points, bands at 4 k-points): 15 s on 16 vCPUs (AMD EPYC).", "r²SCAN+SOC single point with band energies (10 atoms, 60 k-points, with a search for the band edges over many further k-points): 16 s on 16 vCPUs (AMD EPYC).", "Together these used 8.3 vCPU-minutes.", "Of these, the runs added for a study of the band edges with spin–orbit coupling (methods run: r²SCAN+SOC) used 4.3 vCPU-minutes.", "A calculation may also rest on runs that weren't added for it."]}}